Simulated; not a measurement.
{"formula": "SrPdPtSn", "space_group": "R3m", "property": "band gap", "method": {"name": "HSE06, without phonons or spin–orbit coupling", "program": "dft", "known_error": "In our tests HSE06 closed several narrow gaps, of up to 0.3 eV, and an optical one of 0.75 eV. A zero can also be false where the real crystal has a lower symmetry."}, "values": {"band_gap_eV": 0.0, "band_gap_with_spin_orbit_eV": null}, "structure": {"cell": {"a": 4.593, "c": 15.766}, "sites": [["Sr", "3a", 0, 0, 0], ["Pd", "3a", 0, 0, 0.1975], ["Pt", "3a", 0, 0, 0.8009], ["Sn", "3a", 0, 0, 0.4959]], "relaxed_in": "r²SCAN", "starting_structure": "a calculated one from the Alexandria database"}, "ground_state": {"method": "r²SCAN", "program": "dft", "energy_above_hull_meV_per_atom": 42, "band_gap_eV": 0.0, "band_gap_with_spin_orbit_eV": 0.0, "magnetic_order": "none"}, "notes_on_the_results": {"notes": ["HSE06 with spin–orbit coupling wasn't run, since so plain a metal would have no gap with it either."]}, "run_times": {"this_property": ["HSE06 single point with band energies (4 atoms, 196 k-points, bands at 7 k-points): 20 s on 16 vCPUs (AMD EPYC)."]}}